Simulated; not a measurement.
{"step": "Si–F + H₂O → Si–OH + HF", "site": "a dangling bond on Si, backed by two N and one O", "place": "1.9 Å into the amorphous Si₄O₅N₂ from interface 1, Si(001) under Si₄O₅N₂", "stack": "Si₄O₅N₂ on Si(001)", "series": ["water at one passivated site (at H150, a dangling bond on Si, backed by two N and one O) in a stack of Si₄O₅N₂ on Si(001), by the passivant", "the step X–F + H₂O → X–OH + HF (X is the site's own atom), at the dangling bonds in a stack of Si₄O₅N₂ on Si(001)"], "model": "The clean cell has 236 atoms and is 11.5 × 11.5 Å in the plane. It repeats 18 Å of Si and 11 Å of amorphous Si₄O₅N₂, with no vacuum. In the plane the Si has r²SCAN's lattice constant (a = 5.444 Å). The film is one small, fully bonded network of about 2.4 g/cm³, which stands in for the glass. The channel's atoms with one, two and three bonds to O or N number 4, 4 and 1 at interface 1, and 4, 5 and 3 at interface 2. The cell is one of 48 networks that were annealed by switching bonds under a model of springs, with six H atoms on chosen sorts of site. The learned potential PET-MAD relaxed the lowest, and r²SCAN chose among eight for a low energy, a clean gap, a small field in the channel and a usual density. The cell was aged until 47 anneals and pushes with PET-MAD proposed nothing that r²SCAN put 0.01 eV lower. r²SCAN then relaxed its atoms and its period. A real interface has many local structures, and this is only one.", "method": "Plane-wave PAW DFT in our DFT code, with waves that fade out about a cutoff of 510 eV and end at 561, the one k-point (¼, ¼, ¼) and 0.01 eV of Gaussian smearing. A model of springs sketched routes for this step, with its possible partners and the sides from which they meet. A learned potential followed those, and proposed 4 routes. The meta-GGA r²SCAN took a single point at each one's top, and relaxed the ends of each, with all atoms free in a fixed lattice. It ran a climbing-image nudged elastic band of five inner images on 3 of them, and the one with about the lowest top is given, with a preference for the named bonds and for low ends. The screened hybrid HSE06 then relaxed that route's ends and band again. The values in the double range-separated hybrid HISS are single points on HSE06's structures. The values in r²SCAN+rVV10 and the GGA RPBE are single points on r²SCAN's structures. The periodic images of each stage's fitted dipole are removed by this study's own model of layered dielectrics. Every functional's start, top and end were solved with a search for lower electronic states. This is one step at one site of one model, and another mechanism can be lower. The energies have no vibrations, tunnelling or temperature.", "known_errors": "Against 10 measured activation energies of H₂'s reaction with dangling bonds and of the H's loss, with zero-point terms, HSE06 was 0.35 eV off on average (16% of their size). That missed our marks, but beat predicting no change between like cases. The others' mean misses were: HISS 0.36 eV (17%), r²SCAN 0.39 eV (18%). At the Si and Ge of a channel, its barriers counted from H₂ in the gas were on average 0.33 eV too low (21%), and its energies to free an H atom 0.48 eV too high (18%). Some of the measured barriers count from H₂ dissolved in the oxide, which could move that first error by 0.1 eV (6%) either way. Those are all in Si, SiGe, SiC or SiO₂, and no other material's, passivant's or step's energy was checked. In 162 cases drawn at random, a wider search from another seed found a top over 0.1 eV lower in r²SCAN for 11, by up to 1.05 eV (65% of its barrier). In 124 cases, VASP's r²SCAN barrier on the same structures differed by 0.01 eV on average (0.9%). A site alone was relaxed once from the clean stack's structure, with no search for lower forms. ", "conventions": "The reaction energy is the end's less the start's. Each is this route's own local minimum, with the reactants or the products side by side, and their lowest form can lie well under it. Atoms keep their numbers in the clean stack, but for added ones and the site's own H, which follow those, and z runs across the layers. Each near atom is given in one periodic image, so a bond may cross the cell's edge. An IAO charge is an atom's charge in our DFT code's intrinsic atomic orbitals.", "bonds_in_HSE06": {"broken": ["Si149–F237", "O238–H240"], "formed": ["Si149–O238", "F237–H240"]}, "barrier_eV": {"HSE06": 2.01, "HISS": 2.06, "r²SCAN": 1.96, "r²SCAN+rVV10": 1.94, "RPBE": 2.09}, "reverse_barrier_eV": {"HSE06": 1.72, "HISS": 1.77, "r²SCAN": 1.67, "r²SCAN+rVV10": 1.65, "RPBE": 1.83}, "reaction_energy_eV": {"HSE06": 0.29, "HISS": 0.29, "r²SCAN": 0.29, "r²SCAN+rVV10": 0.29, "RPBE": 0.26}, "eV over the neutral passivated site alone and H₂O in the gas": {"start": {"HSE06": -0.28, "HISS": -0.31, "r²SCAN": -0.41, "r²SCAN+rVV10": -0.61, "RPBE": -0.01}, "top": {"HSE06": 1.73, "HISS": 1.75, "r²SCAN": 1.55, "r²SCAN+rVV10": 1.34, "RPBE": 2.08}, "end": {"HSE06": 0.01, "HISS": -0.02, "r²SCAN": -0.12, "r²SCAN+rVV10": -0.32, "RPBE": 0.25}}, "agreement_of_the_functionals": {"spread_of_the_barrier": "0.15 eV, or 7% of HSE06's barrier", "all_give_the_reaction_energy_one_sign": true}, "paths": {"HSE06": {"distance_along_it_angstrom": [0.0, 1.96, 3.96, 5.53, 8.05, 9.9, 12.54], "uncorrected_energy_eV": [0.0, 0.04, 0.08, 0.38, 1.68, 2.01, 0.29], "lengths_angstrom": {"Si149–F237": [1.59, 1.59, 1.59, 1.59, 1.61, 2.0, 3.94], "Si149–O238": [4.72, 5.02, 4.73, 4.18, 2.6, 1.77, 1.64], "F237–H240": [2.34, 3.61, 2.48, 1.91, 1.96, 1.23, 0.94], "O238–H240": [0.96, 0.96, 0.96, 0.96, 0.96, 1.1, 1.69]}}, "r²SCAN": {"distance_along_it_angstrom": [0.0, 2.37, 4.45, 6.87, 9.39, 11.03, 13.66], "uncorrected_energy_eV": [0.0, 0.02, 0.04, 0.45, 1.63, 1.96, 0.29], "lengths_angstrom": {"Si149–F237": [1.59, 1.59, 1.59, 1.59, 1.63, 2.01, 3.94], "Si149–O238": [4.17, 4.99, 4.87, 4.1, 2.34, 1.78, 1.65], "F237–H240": [2.3, 2.9, 2.91, 1.89, 1.97, 1.24, 0.95], "O238–H240": [0.96, 0.96, 0.96, 0.96, 0.96, 1.11, 1.69]}}}, "hydrogen's_vibrations_in_r²SCAN": {"moving_atoms_with_all_others_held": ["H240"], "harmonic_modes_per_cm": {"start": [422, 1154, 3666], "top": [689, 1136, 2042], "end": [667, 803, 3400]}, "note": "The top's unstable mode needs atoms that are held here, so it isn't among these, and the top's zero-point term keeps a mode too many.", "zero_point_energy_to_add_eV": {"barrier": {"H": -0.085, "D": -0.06}, "reverse_barrier": {"H": -0.062, "D": -0.044}, "reaction_energy": {"H": -0.023, "D": -0.016}}}, "rates": {"about": "Estimates as (kT/h) exp(−barrier/kT), with any zero-point term above, and with no entropy or tunnelling. They are for atoms that already lie as at that end, so the supply of a reactant isn't in them. A barrier under 0.15 eV has none, nor has a path with no top between its ends, or an end that is held or that lies over a dip. The isotope ratio is from the harmonic partition functions of the modes above. An error of 0.1 eV is a factor of 18 at 125 °C, and of 6 at 400 °C.", "forward at 125 °C": {"log10_per_second": {"HSE06": -11.4, "HISS": -12.1, "r²SCAN": -10.8, "r²SCAN+rVV10": -10.6, "RPBE": -12.5}, "spread_in_decades": 1.9, "rate_over_that_with_D_for_every_moving_H": 2.2}, "forward at 400 °C": {"log10_per_second": {"HSE06": -1.3, "HISS": -1.6, "r²SCAN": -0.9, "r²SCAN+rVV10": -0.7, "RPBE": -1.9}, "spread_in_decades": 1.2, "rate_over_that_with_D_for_every_moving_H": 1.6}, "reverse at 125 °C": {"log10_per_second": {"HSE06": -8.1, "HISS": -8.7, "r²SCAN": -7.4, "r²SCAN+rVV10": -7.2, "RPBE": -9.5}, "spread_in_decades": 2.3, "rate_over_that_with_D_for_every_moving_H": 1.8}, "reverse at 400 °C": {"log10_per_second": {"HSE06": 0.7, "HISS": 0.4, "r²SCAN": 1.1, "r²SCAN+rVV10": 1.3, "RPBE": -0.1}, "spread_in_decades": 1.4, "rate_over_that_with_D_for_every_moving_H": 1.4}}, "electrons_in_HSE06": {"gap of Si, eV": 1.13, "start": {"iao_charges": {"F237": -0.54, "O238": -0.81, "H239": 0.39, "H240": 0.4, "Si149": 1.74}}, "top": {"iao_charges": {"F237": -0.56, "O238": -0.71, "H239": 0.42, "H240": 0.43, "Si149": 1.68}}, "end": {"iao_charges": {"F237": -0.53, "O238": -0.81, "H239": 0.42, "H240": 0.47, "Si149": 1.67}}}, "ends_in_HSE06": {"start": [{"atom": "F237", "bonds_angstrom": {"Si149": 1.587}}, {"atom": "O238", "bonds_angstrom": {"H239": 0.96, "H240": 0.962}, "bond_angles_degrees": [104.8]}, {"atom": "H239", "bonds_angstrom": {"O238": 0.96}}, {"atom": "H240", "bonds_angstrom": {"O238": 0.962}}, {"atom": "Si149", "bonds_angstrom": {"F237": 1.587, "O197": 1.606, "N126": 1.721, "N128": 1.754}, "bond_angles_degrees": [101.7, 106.9, 108.5, 109.6, 109.7, 120.0]}], "end": [{"atom": "F237", "bonds_angstrom": {"H240": 0.942}}, {"atom": "O238", "bonds_angstrom": {"H239": 0.961, "Si149": 1.644}, "bond_angles_degrees": [116.0]}, {"atom": "H239", "bonds_angstrom": {"O238": 0.961}}, {"atom": "H240", "bonds_angstrom": {"F237": 0.942}}, {"atom": "Si149", "bonds_angstrom": {"O197": 1.613, "O238": 1.644, "N126": 1.732, "N128": 1.758}, "bond_angles_degrees": [102.6, 105.5, 107.2, 107.6, 113.4, 120.7]}]}, "near_atoms_in_HSE06_angstrom": {"start": {"H240": [-1.22, -0.14, 1.32], "O238": [-1.94, -0.77, 1.45], "F237": [0.48, 0.65, -0.09], "H239": [-1.89, -1.35, 0.7], "Si149": [1.61, 0.94, -1.16], "O197": [0.79, 0.86, -2.54], "O190": [0.06, 1.29, 2.45], "O196": [2.53, 0.57, 1.61], "N128": [2.91, -0.19, -0.84], "Si161": [1.64, 1.68, 2.37], "N126": [2.21, 2.54, -0.94], "O223": [-2.16, 2.56, -1.41], "Si179": [3.45, -0.46, 0.77], "O215": [-0.18, 3.6, -0.16], "Si175": [1.42, 3.62, 0.12], "O227": [3.08, -1.96, 1.25], "H146": [1.5, -1.74, 3.38], "Si111": [0.23, 0.67, -4.07], "Si170": [-0.86, 1.39, 3.78], "N132": [-2.11, -3.58, -0.4], "Si160": [-1.16, 3.83, -1.42], "O194": [-2.34, 1.96, 3.41], "O217": [-0.95, -0.09, 4.47], "O191": [-4.28, -1.84, -0.05], "Si178": [4.12, -0.11, -2.03], "N145": [1.55, -1.16, 4.21], "Si180": [-3.67, -3.09, -0.97], "Si165": [3.8, 2.82, -1.55], "Si147": [-1.7, -4.51, 1.1], "O186": [-1.6, -4.1, 2.67], "N131": [4.15, 1.51, -2.57], "H144": [-3.92, -0.7, 2.69]}, "top, those over 0.1 Å from the start": {"H240": [0.0, 0.0, 0.0], "O238": [0.12, 1.1, -0.02], "F237": [0.7, -0.91, -0.44], "H239": [-0.63, 1.62, -0.33], "Si149": [1.51, 0.8, -1.08], "N128": [3.0, -0.14, -0.82], "O223": [-2.11, 2.55, -1.31], "H144": [-4.35, -1.42, 2.8]}, "end, those over 0.1 Å from the start": {"H240": [0.12, -0.85, 0.84], "O238": [0.42, 0.54, -0.08], "F237": [-0.04, -1.61, 1.37], "H239": [-0.41, 1.02, -0.17], "H146": [1.39, -1.6, 3.29], "H144": [-4.29, -1.35, 2.75]}}, "other_routes_in_r²SCAN": ["Its top lies 0.00 eV over the given one's.", "Its top lies 0.14 eV over the given one's."], "run_times": ["r²SCAN relaxation in our DFT code (236 atoms): 60 s on 16 vCPUs (AMD EPYC).", "r²SCAN single point with a search for lower states in our DFT code, 5 runs (236 to 239 atoms): 93 to 338 s each on 16 vCPUs (AMD EPYC, Intel Xeon).", "sketches of the reaction's routes from a model of springs: 6 s on 2 vCPUs (AMD EPYC).", "searches for saddles and their ends with a learned potential, and not DFT (239 atoms): 92 s on one shared H100.", "r²SCAN single point in our DFT code, 4 runs (239 atoms): 32 to 51 s each on 16 vCPUs (AMD EPYC, AMD EPYC 9755, Intel Xeon).", "r²SCAN relaxation of a reaction's end in our DFT code, 9 runs (236 to 239 atoms): 70 to 294 s each on 16 vCPUs (AMD EPYC, Intel Xeon).", "r²SCAN elastic band in our DFT code, 3 runs (239 atoms): 2,426 to 3,273 s each on 16 vCPUs (Intel Xeon).", "HSE06 relaxation in our DFT code (236 atoms): 245 s on 16 vCPUs (AMD EPYC).", "HSE06 single point with a search for lower states in our DFT code (236 atoms): 29 s on one H200.", "HSE06 relaxation of a reaction's end in our DFT code, 2 runs (239 atoms): 362 to 643 s each on 16 vCPUs (AMD EPYC).", "HSE06 elastic band in our DFT code (239 atoms): 2,631 s on 32 vCPUs (AMD EPYC).", "HSE06 single point with a search for lower states in our DFT code, 2 runs (239 atoms): 973 to 1,402 s each on 32 vCPUs (Intel Xeon).", "HSE06 single point with a search for lower states in our DFT code, 2 runs (236 to 239 atoms): 32 to 33 s each on one H100.", "HSE06 relaxation of a reaction's end in our DFT code (236 atoms): 13 s on one H200.", "HISS single point with a search for lower states in our DFT code, 3 runs (239 atoms): 45 to 47 s each on one H100.", "HISS single point with a search for lower states in our DFT code, 2 runs (236 atoms): 46 to 48 s each on one H200.", "RPBE single point with a search for lower states in our DFT code, 5 runs (236 to 239 atoms): 75 to 252 s each on 16 vCPUs (AMD EPYC, Intel Xeon).", "r²SCAN+rVV10 single point with a search for lower states in our DFT code, 5 runs (236 to 239 atoms): 101 to 361 s each on 16 vCPUs (AMD EPYC, Intel Xeon).", "r²SCAN displacements of hydrogen in our DFT code, 3 runs (239 atoms): 180 to 274 s each on 16 vCPUs (Intel Xeon)."]}